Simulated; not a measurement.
{"formula": "Y3Ni2IrIn3", "space_group": "P-62m", "property": "Bader charges", "method": {"name": "r²SCAN, with Bader's analysis of the density", "program": "our DFT code", "known_error": "In our tests on over 100 crystals, our DFT code's and VASP's mean charges of an element differed by 0.01 e in the median, and by about 0.3 e at most, in perchlorates, where our DFT code's match a calculation with all the electrons."}, "notes": ["A Bader charge is not an oxidation state: in a salt it's usually smaller, and in an alloy it also counts how the atoms share the space.", "Our own script averages the atoms' charges, and gives any maximum of the density on a bond between two like atoms of a non-metal or metalloid to those atoms.", "Electrons between the atoms, as in an electride, count as an atom's unless the density has a maximum there.", "The values leave out spin–orbit coupling."], "structure": {"cell": {"a": 7.382, "c": 3.946}, "sites": [["Y", "3f", 0.4043, 0, 0], ["Ni", "2d", "1/3", "2/3", 0.5], ["Ir", "1a", 0, 0, 0], ["In", "3g", 0.7376, 0, 0.5]], "relaxed_in": "r²SCAN", "starting_structure": "a calculated one from the Open Quantum Materials Database"}, "values": {"mean_charges_e": {"Y": 1.62, "Ni": -1.31, "Ir": -1.68, "In": -0.19}, "mean_basin_volumes_Å3": {"Y": 16.1, "Ni": 22.6, "Ir": 25.1, "In": 22.5}}, "ground_state": {"method": "r²SCAN", "program": "our DFT code", "energy_above_hull_meV_per_atom": 57, "magnetic_order": "none"}, "run_times": {"this_property": ["Our DFT code, r²SCAN single point with Bader charges (9 atoms, 637 k-points): 41 s on 4 vCPUs (AMD EPYC)."]}}